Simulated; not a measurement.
{"formula": "Ti2CrIr2AuAl2", "space_group": "P-4m2", "property": "magnetocrystalline anisotropy and orbital moments", "method": {"name": "r²SCAN with spin–orbit coupling, in the projected form, by second variation, summed by tetrahedra", "program": "dft", "known_error": "On 20 ferromagnetic metals in our tests, given their measured structures and orders, it had the measured easy direction for 16 and the anisotropy constant within a factor of two for 10, but another order can reverse its sign. r²SCAN has no unique form for spins that can tilt. On 60 random magnets with small cells, in the DFT code but with smearing, older PAW data and coarser k-meshes, the spin–orbit part in its multicollinear form, which we trust less, differed from the projected form's by a median of 21%, and had the other sign for 6. In the projected form, second variation came within 10% of self-consistent runs for 56 of the 58 of those that had both."}, "notes": ["With so heavy an element, second variation can be a third off a self-consistent result.", "The anisotropy is for 0 K, and includes the dipolar energy. We haven't tested the orbital moments against measurements.", "An element's sites are numbered as they come in the structure.", "The remaining notes are on the crystal's structure and ground state.", "r²SCAN puts the magnetic metals Cr, Fe and Co too low in energy beside many of their compounds, so one that has been made can seem unstable, most of all where that element is among its competing phases.", "r²SCAN can give a metal moments that are too large, or that the real one lacks, and can choose the wrong order."], "caution": "The crystal's structure or ground state is in some doubt; see the notes after the results.", "structure": {"cell": {"a": 4.326, "c": 6.212}, "sites": [["Ti", "2g", 0, 0.5, 0.2372], ["Cr", "1a", 0, 0, 0], ["Ir", "1b", 0.5, 0.5, 0], ["Ir", "1d", 0, 0, 0.5], ["Au", "1c", 0.5, 0.5, 0.5], ["Al", "2g", 0, 0.5, 0.7551]], "relaxed_in": "r²SCAN", "starting_structure": "a calculated one from the Open Quantum Materials Database"}, "values": {"anisotropy_constant_MJ_per_m3": 0.25, "anisotropy_energy_meV_per_magnetic_atom": 0.18, "easy_axis": "c", "direction_is_clear_of_the_k_point_error": true, "spin_magnetisation_T": 0.11, "orbital_moments_μB": {"spins along c": {"Ti": -0.007, "Cr": 0.033, "Ir1": 0.007, "Ir2": 0.027, "Au": 0.009}, "spins along [110]": {"Ti": -0.004, "Cr": 0.05, "Ir1": 0.016, "Ir2": 0.023, "Au": 0.009}}}, "ground_state": {"method": "r²SCAN", "program": "dft", "energy_above_hull_meV_per_atom": 74, "magnetic_order": "ferromagnetic", "kind_of_order_is_decided_in_this_method": false}, "notes_on_the_results": {"notes": ["Spin–orbit coupling is added to the collinear state by second variation. In r²SCAN the spin moments within atomic spheres are Ti −0.27, Cr 1.63, Ir1 0.07, Ir2 0.04 μB.", "The easy axis is c. Spins at right angles to it, along [110], cost 0.180 meV per magnetic atom more, so K = 0.248 MJ/m³, to within about 0.063 from the k-points and how they are summed.", "In meV per magnetic atom, the energy along [110] less that along c is made of +0.112 from spin–orbit coupling in second variation with smearing, +0.071 from removing the smearing and −0.004 from the dipolar fields between the atoms (without a sample's shape). Half the change in each element's spin–orbit energy is Ti +0.012, Cr +0.031, Ir −0.051, Au +0.010, Al +0.006. That splits what two elements cause together equally between them, and would add up to the first part if second order were exact. Here the shares add up to +0.008, which is far from it, so they are at best a rough guide to which element causes the anisotropy.", "Orbital moments are means over a site's atoms, projected on orthogonalised (Löwdin) atomic orbitals, in second variation, and positive where parallel to the atom's spin.", "The anisotropy field 2|K|/M would be 5.7 T and the hardness 5.13, but no field, magnetic hardness or energy product is given as a value where μ₀M is under 0.2 T.", "The dipolar part is summed over the spin density of the run without spin–orbit coupling. It leaves out each atom's field on itself, taking an atom to be all the points that lie nearest to it.", "In its projected form, r²SCAN sees the spin density only along the direction that is being tested, so a tilt of the spins away from that direction has no exchange field.", "By the DFT code's own check, second variation's spin–orbit part may be off even in sign, through terms of higher order in the coupling or too coarse a k-mesh.", "The finest k-mesh has 11,664 points. The directions' energies are summed on it by tetrahedra, which have no smearing but converge more slowly with the k-mesh. The density, the spin and orbital moments and the elements' shares have a Gaussian smearing of 0.1 eV. The PAW data and the cutoff, of 627 eV, are the defaults of the DFT code.", "The remaining notes are on the crystal's structure and ground state.", "The magnetic order is undecided, since the lowest states are too close to rank with confidence."]}, "run_times": {"this_property": ["r²SCAN single point (8 atoms, 432 k-points, spin-polarised): 76 s on 4 vCPUs (Intel Xeon).", "NumPy and SciPy, dipolar sum over the spin density: 7 s on 4 vCPUs (Intel Xeon).", "r²SCAN single point with force-theorem magnetic anisotropy, continued from the converged state, 2 runs (8 atoms, 432 k-points, spin-polarised): 9.7 min (3,456-point k-mesh for the non-self-consistent bands) and 25 min (11,664-point k-mesh for the non-self-consistent bands) on 4 vCPUs (Intel Xeon).", "Together these used 2.4 vCPU-hours."]}}